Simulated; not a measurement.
{"formula": "LaTaO4", "space_group": "Pbca", "property": "spin–orbit splittings at the band edges", "method": {"name": "r²SCAN with spin–orbit coupling", "program": "dft", "known_error": "In our tests on 11 semiconductors with no atom heavier than tellurium, r²SCAN's split-off energies were typically 5% under the measured ones (in Carrier and Wei, arXiv:cond-mat/0403409), while its gaps are usually too narrow, and its spin splittings have had only one test against measurement (Sakano et al., arXiv:1205.3005)."}, "notes": ["The bands, and so the gap, were made self-consistent with spin–orbit coupling, with no atom moved.", "The crystal has an inversion, which with time reversal keeps every level twofold, so no band's spins are split.", "The remaining notes are on the crystal's structure and ground state.", "A real form can lie above another if it is made at high pressure or temperature. DFT can also misrank two forms, as r²SCAN puts rutile above anatase, and hcp Co above bcc.", "In a wide-gap oxide of Ti, V, Nb, Ta, Mo or W, the gap in r²SCAN is typically 0 to 15% below the measured edge of absorption, by our tests."], "structure": {"cell": {"a": 7.523, "b": 7.962, "c": 11.1}, "sites": [["La", "8c", 0.247, 0.1275, 0.0262], ["Ta", "8c", 0.0003, 0.6156, 0.7503], ["O", "8c", 0.0021, 0.1265, 0.2472], ["O", "8c", 0.07, 0.122, 0.5801], ["O", "8c", 0.0685, 0.6266, 0.5793], ["O", "8c", 0.2499, 0.126, 0.8067]], "relaxed_in": "r²SCAN", "starting_structure": "a calculated one from the Materials Project"}, "values": {"r²SCAN_gap_without_the_coupling_eV": 3.24, "r²SCAN_gap_with_the_coupling_eV": 3.22, "valence_top_at": "Γ", "conduction_bottom_at": "Γ", "valence_spin_splitting_meV": 0, "valence_spin_splitting_coefficient_α_eV_Å": 0, "conduction_spin_splitting_meV": 0, "conduction_spin_splitting_coefficient_α_eV_Å": 0}, "ground_state": {"method": "r²SCAN", "program": "dft", "energy_above_hull_meV_per_atom": 19, "magnetic_order": "none"}, "notes_on_the_results": {"notes": ["Without the coupling, neither edge is a threefold level that lies clear of the other bands, so no split-off energy is given.", "The remaining notes are on the crystal's structure and ground state.", "The crystal's structure is within 0.1 Å of space group Pbcm.", "The crystal lies 19 meV per atom above another structure of this formula, a measured one (COD 1528966) in space group P2_1/c."]}, "run_times": {"this_property": ["r²SCAN+SOC single point with band energies (48 atoms, 18 k-points, with a search for the band edges over many further k-points): 51 s on 16 vCPUs (AMD EPYC)."]}}